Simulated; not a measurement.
{"formula": "NbPN3", "space_group": "Amm2", "property": "electric field gradients and quadrupole couplings", "method": {"name": "r²SCAN", "program": "dft", "known_error": "In our tests on 74 crystals, 83 quadrupole couplings of various elements lay typically 10% from the measured ones, and within 25% four times in five, though small ones can be far off."}, "notes": ["The gradients are for atoms at rest. Vzz is the tensor's principal value of largest size. A coupling is the size of eQVzz/h, for the isotope's tabulated quadrupole moment Q (Stone, IAEA, INDC(NDS)-0833, 2021). A site's number counts its element's sites in the structure's order."], "caution": "Some of these results are doubtful; see the notes after them.", "values": {"sites": {"Nb": {"Vzz_1e21_V_per_m2": 16.0, "asymmetry": 0.18, "Vzz_axis": "along c (towards a neighbouring N)", "isotope": "93Nb", "quadrupole_coupling_size_MHz": 124, "highest_NQR_line_MHz": 20.6}, "P": {"Vzz_1e21_V_per_m2": -5.8, "asymmetry": 0.25}, "N1": {"Vzz_1e21_V_per_m2": -6.32, "asymmetry": 0.78, "isotope": "14N", "quadrupole_coupling_size_MHz": 3.12, "highest_NQR_line_MHz": 2.95}, "N2": {"Vzz_1e21_V_per_m2": 2.86, "asymmetry": 0.48, "isotope": "14N", "quadrupole_coupling_size_MHz": 1.41, "highest_NQR_line_MHz": 1.23}}}, "structure": {"cell": {"a": 2.805, "b": 5.462, "c": 9.004}, "sites": [["Nb", "2a", 0, 0, 0], ["P", "2b", 0.5, 0, 0.3355], ["N", "2a", 0, 0, 0.2287], ["N", "4e", 0.5, 0.2484, 0.4304]], "relaxed_in": "r²SCAN", "starting_structure": "a calculated one from the Alexandria database"}, "ground_state": {"method": "r²SCAN", "program": "dft", "energy_above_hull_meV_per_atom": 61, "magnetic_order": "none"}, "notes_on_the_results": {"notes": ["By Löwdin's projections, Nb's d orbitals hold 3.55 electrons, and dxy + dx²−y² − (dxz + dyz)/2 − dz² is +0.47, with z along the axis of Vzz. These counts move charge from anions to cations, so they compare only between sites with like neighbours, and to about 0.03 electron. A positive imbalance makes Vzz more positive, but uneven p orbitals, which aren't counted, often outweigh it.", "At P, N1 and N2, a coarser mesh of k-points may change the gradient by up to a quarter, or by 0.04 × 10²¹ V/m² where it is small."]}, "run_times": {"this_property": ["r²SCAN single point with electric field gradients (5 atoms, 5,400 k-points): 13 s on 16 vCPUs (AMD EPYC).", "r²SCAN single point with electric field gradients (5 atoms, 2,736 k-points): 39 s on 4 vCPUs (Intel Xeon).", "r²SCAN single point (5 atoms, 1,248 k-points): 27 s on 4 vCPUs (Intel Xeon).", "Together these used 7.9 vCPU-minutes."]}}